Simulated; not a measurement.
{"formula": "HfNbSnB", "space_group": "P-3m1", "property": "optical response and colour of a metal", "method": {"name": "r²SCAN", "program": "dft", "known_error": "In our tests on 21 metals, its reflectance near 633 nm missed the measured one by 4 percentage points in the median, but by 19 to 28 in copper, TiN and AuAl₂, and in an earlier test by 38 in VN."}, "notes": ["The spectrum is that of independent particles, without local fields or spin–orbit coupling. The free electrons' damping isn't calculated, but taken as 0.1 eV. The transitions between bands are smeared by 0.1 eV, and their lifetimes, which would smooth peaks and dips, are left out.", "A reflectance is a flat surface's at normal incidence, and the colour is that of its mirror reflection in daylight. They and ε are means over polarisations. The film is free-standing and has that mean ε, and the sunlight is AM1.5G. The sphere is far smaller than the wavelength, and a value for a range is a mean over photon energy.", "The lowest plasmon is taken as the first energy at which ε₁ rises through zero with an ε₂ under 2, or under 5 if that zero is sharp. The strongest peak of energy loss can lie far higher. Over 8 eV ε₁ often grazes zero, so the plasmon can be many eV wide, and another zero could have counted. Its energy hasn't been tested against measurement.", "The remaining notes are on the crystal's structure and ground state.", "r²SCAN puts grey tin, the reference for Sn, about 0.1 eV per atom too far below white tin, the metal (against the real difference in Mehl et al., arXiv:2010.07168). So a metal's formation energy can be about 0.1 eV too high for each Sn atom, as our fit to measured intermetallics also finds, with a wide scatter. That changes its energy above the hull only where elemental Sn is a competing phase."], "values": {"unscreened_plasma_energy_of_free_electrons_eV": 3.46, "least_unscreened_plasma_energy_over_polarisations_eV": 3.27, "polarisation_of_plasmon_and_onset": "none, as they are those of the mean ε", "lowest_plasmon_eV": 18.34, "interband_onset_eV": null, "reflectance_percent": {"450 nm": 50, "550 nm": 47, "633 nm": 49, "650 nm": 49}, "permittivity_at_633_nm": {"ε1": 5.8, "ε2": 19}, "interband_ε2": {"0.5 eV": 51, "0.75 eV": 36, "1 eV": 25, "1.25 eV": 21, "1.5 eV": 19, "2 eV": 19, "3 eV": 17, "5 eV": 11}, "colour_CIELAB": {"L*": 75, "a*": 1, "b*": -2, "C*": 2}, "sunlight_absorbed_by_an_opaque_piece_percent": 47, "daylight_through_a_10_nm_film_percent": 24, "width_of_hyperbolic_range_eV": 0.0, "absorption_of_a_small_sphere_in_water_um2_per_um3": {"400 to 700 nm": 12, "700 to 1350 nm": 5.5}, "mean_interband_ε2_from_800_to_2500_nm": 29}, "structure": {"cell": {"a": 3.361, "c": 14.295}, "sites": [["Hf", "2d", "1/3", "2/3", 0.089], ["Nb", "2d", "1/3", "2/3", 0.4163], ["Sn", "2d", "1/3", "2/3", 0.7428], ["B", "1a", 0, 0, 0], ["B", "1b", 0, 0, 0.5]], "relaxed_in": "r²SCAN", "starting_structure": "a calculated one from the Open Quantum Materials Database"}, "ground_state": {"method": "r²SCAN", "program": "dft", "energy_above_hull_meV_per_atom": 79, "magnetic_order": "none"}, "notes_on_the_results": {"notes": ["The free electrons' plasma energy is 3.46 eV (3.6 across c and 3.3 along c). The mean ε₁ first rises through zero at 1.01 eV, but with an ε₂ of 26 that is too damped to count as a plasmon. The lowest zero that is sharp, or has little loss, is the plasmon at 18.34 eV.", "The mean ε₂ of the transitions between bands is already over 1 at 0.3 eV, the lowest energy that is looked at, so no onset is given. A clear window, in which it stays under 1 just above the plasmon, is looked for only where the plasmon lies under 5 eV.", "At 633 nm, depending on the polarisation, it reflects 51% across c and 45% along c, a contrast of 5 points by the unrounded values.", "The absorption of a small sphere of it in water has no strong, clear peak between 0.5 and 5 eV, but rises to 49 μm² per μm³ by 5 eV. The sphere's plasmon needs ε₁ near −3.5 and a small ε₂.", "From 3.90 eV to 4.88 eV, ε₁ is negative for one polarisation and positive for another, and that is the widest of several such stretches. But to count as hyperbolic it has to be larger in size than ε₂ in both, and no such range is 0.05 eV wide. Within that stretch it comes nearest at 4.54 eV, where ε is −3.7 + 12i across c and 4.7 + 16i along c."]}, "run_times": {"this_property": ["r²SCAN single point with independent-particle optics (8 atoms, 441 k-points, 119 bands, k·p interpolation between the k-points): 56 s on 4 vCPUs (AMD EPYC)."]}}